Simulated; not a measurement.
{"material": "amorphous Ag₂₅Ge₉Te₆₆", "nominal_atomic_percent": {"Ag": 25.0, "Ge": 9.0, "Te": 66.0}, "how_its_cells_were_made": "The learned potential PET-MAD-S 1.6 cooled 6 melts of about 100 atoms (starting temperature 1000 to 1100 K) at 7.5 to 8.7 K/ps, under 1 GPa and with its pressure corrected to DFT's, to 45% of their starting temperature, and then to 300 K in a few ps. VASP, in r²SCAN+rVV10 without spin, then relaxed each glass's atoms and volume at 0 K. The melts were cooled under a load, which was chosen to bring six trial glasses near their measured densities. So fast a quench leaves more disorder than a real glass has, and the composition may really crystallise or unmix.", "cells": 6, "density": {"method": "The volume that VASP's r²SCAN+rVV10 gave after the learned potential's quench.", "known_error": "It was about 4% under the measured density in 32 chalcogenide glasses and films.", "g_per_cm3": 6.54}, "thermal_conductivity": {"method": "Calculated by the harmonic theory of Allen and Feldman, in r²SCAN+rVV10 without spin, by our plane-wave PAW DFT code. That relaxed each cell's atoms again at its volume, to 0.003 eV/Å, and found its force constants by perturbation theory, at 420 eV and Γ. They were interpolated to 4×4×4 wavevectors. The long-ranged forces of the Born charges are left out in every cell, where the filled and empty levels at that k-point, which may be a defect's, lie within 0.5 eV, and the levels there are smeared by 0.05 eV. A mode's diffusivity sums its couplings to the others by the heat flux, and we gave that sum's delta function a Gaussian's standard deviation of 0.27 to 0.29 meV, which is four spacings of the lower half of the modes. The modes have Bose–Einstein statistics, and the structure is frozen at every temperature. Anharmonicity, the long free paths of sound waves, any electrons' heat and a film's interfaces are left out.", "known_error": "It usually reads low, and it failed its check on changes. For about 35 chalcogenide glasses and films at room temperature, it gave a median of about 0.75 of the measured value, and 0.6 to 1.15 for eight in ten. Most bulk selenides read about 0.7, as did Ge₂Sb₂Te₅, the best-measured film, while one laboratory's films and two Te-rich glasses mostly read high. It followed the changes among bulk Ge–Ga–Se glasses, but among like tellurides it did worse than assuming none. Other temperatures are unchecked, and many such glasses soften or crystallise below 600 K.", "numerical_tests": "In tests on about ten chalcogenide cells, another k-point moved the value at 300 K by up to 4%, and the recommended 500 eV by about 1% at most. Leaving out the Born charges' forces lowered it by 2 to 6%. VASP's force constants, with our own sum, gave 7% more in one cell. Twice the atoms moved GeSe₂'s by −1 ± 3%.", "cautions": ["Some of these results are doubtful; see the notes after them."], "at_300_k_w_per_m_k": 0.17, "its_standard_error_over_the_cells": 0.004, "by_cell_at_300_k_w_per_m_k": {"1": 0.16, "2": 0.176, "3": 0.171, "4": 0.174, "5": 0.158, "6": 0.182}, "thermal_diffusivity_at_300_k_mm2_per_s": 0.125, "by_temperature_w_per_m_k": {"100 K": 0.16, "150 K": 0.166, "200 K": 0.168, "250 K": 0.169, "300 K": 0.17, "400 K": 0.171, "500 K": 0.171, "600 K": 0.171}, "notes_on_the_results": {"cautions": ["In cell 1, some interpolated modes away from Γ are imaginary, and are left out."]}}, "minimum_thermal_conductivity": {"method": "Cahill and Pohl's formula, for comparison, with the speeds of sound from Voigt's averages of VASP's r²SCAN+rVV10 elastic constants. For those a learned potential proposed how the ions follow a strain.", "known_error": "It reads high. For about 35 chalcogenides, the value at 300 K was a median 1.3 times the measured one, and 1.1 to 2.1 for eight in ten. Such cells' Young's moduli average about 14% under the measured ones, so the speeds are probably a little low.", "longitudinal_and_transverse_speeds_km_per_s": [2.62, 1.35], "at_300_k_w_per_m_k": 0.3, "at_high_temperature_w_per_m_k": 0.31}, "thermodynamics": {"method": "Our harmonic sums over the same r²SCAN+rVV10 modes of our DFT code, at constant volume.", "known_error": "They weren't checked against measurements. They leave out anharmonicity, expansion, the glass transition and the configurational entropy.", "heat_capacity_j_per_g_k": {"100 K": 0.179, "150 K": 0.195, "200 K": 0.202, "250 K": 0.206, "300 K": 0.207, "400 K": 0.209, "500 K": 0.21, "600 K": 0.211}, "vibrational_entropy_at_300_k_j_per_k_and_mole_of_atoms": 50.2, "zero_point_energy_mev_per_atom": 17.1}, "vibrations": {"method": "Our sums over the same harmonic r²SCAN+rVV10 modes and Allen–Feldman diffusivities of our DFT code, with the cells pooled. A participation ratio is 1 where all atoms share a mode's energy equally.", "known_error": "They weren't checked against measurements. In four cells of various glasses, VASP's wavenumbers agreed within about 5 cm⁻¹ (root mean square). So small a cell describes the lowest band poorly, and overstates a localised mode's participation ratio.", "columns": ["per cent of the modes", "their mean diffusivity in mm²/s", "per cent of the conductivity at 300 K", "their mean participation ratio at Γ"], "by_wavenumber_per_cm": {"0 to 20": [3.2, 0.432, 11.4, 0.33], "20 to 40": [13.7, 0.236, 26.3, 0.45], "40 to 60": [16.5, 0.19, 25.5, 0.51], "60 to 80": [14.0, 0.142, 15.9, 0.45], "80 to 100": [11.0, 0.094, 8.3, 0.35], "100 to 120": [11.7, 0.074, 6.8, 0.32], "120 to 140": [11.0, 0.045, 3.9, 0.25], "140 to 160": [8.6, 0.023, 1.6, 0.14], "160 to 180": [4.4, 0.007, 0.3, 0.06], "180 to 200": [2.1, 0.003, 0.0, 0.03], "200 to 220": [2.2, 0.002, 0.0, 0.02], "220 to 240": [1.5, 0.003, 0.0, 0.03], "240 to 260": [0.1, 0.0, 0.0, 0.02]}}, "run_times": ["r²SCAN+rVV10 relaxation, perturbation theory and Allen–Feldman sums in our DFT code, 6 runs (97 to 103 atoms): 3,561 to 5,123 s each on 16 vCPUs (AMD EPYC)."]}